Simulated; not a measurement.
{"material": "amorphous BaTiO₃ on InP", "family": "amorphous insulators on silicon, germanium and other cubic channels", "design": {"channel": "InP", "host": "Ti", "guest": "Ba", "share": 0.5, "nitrogen": 0}, "what": "one periodic stack of amorphous BaTiO₃ and InP(001), with two interfaces", "formula": "Ba27In48Ti27O93P40", "method": "A stack is periodic, with two abrupt interfaces on InP(001), and has no native oxide, interlayer, hydrogen or fixed charge. Both of the channel's faces end in In. The insulator has just enough extra anions to take the electrons of the faces' cut bonds. The insulator was melted and quenched between the faces by the learned potential PET-MAD, with every mass set to 25 u, under restraints that keep the channel whole, its back bonds free of anions, the anions apart and the film unpolarised. Then r²SCAN relaxed it for up to about eight steps at one k-point, with the channel's inner planes held, and lined up the two sides by the potentials at their atoms. The insulator's edges are medians over 6 cells of the glass alone, which PET-MAD quenched and r²SCAN relaxed. They are from PBE0 with 1/ε∞ of exact exchange, in one snapshot of PET-MAD's zero-point and 300 K vibrations. The channel's edges are HSE06's at r²SCAN's lattice, with the valence edge raised as spin–orbit coupling raises r²SCAN's. The code is our DFT code, but for the channel's lattice and spin–orbit shift and the glass's ε∞, which are VASP's.", "check_against_measurements": {"summary": "This method failed its check, against internal photoemission from one group on 12 channels and photoemission from seven groups on silicon. Between channels, a change in the insulator's conduction edge over the channel's valence edge was 0.68 eV off (root mean square), where 0.5 was allowed and predicting no change gives 0.70. A change of insulator was 0.69 eV off for electrons, against 0.64, and 0.87 for holes, against 0.92. Without silica, both were about twice as far off as predicting no change. Against internal photoemission, the conduction edges of insulators other than silica lay 0.5 eV too low on silicon, on average, and 0.5 eV too high on germanium. Barriers for holes were 0.7 eV too high on average, and Al₂O₃'s and HfO₂'s on silicon 0.9 to 2.3 eV too high. Nine of the alloy channels weren't compared, SiGe among them. The channel's gap, which the barrier for electrons subtracts, is unchecked, as are the density, the permittivity and the bonds.", "properties": {}}, "caveats": ["The potential feels no long-range field, and it sets where the ions near the interface end up, and so the interface's dipole. Melting eight pairs again in r²SCAN moved their mean barriers by up to 0.7 eV, and the standard errors leave that out.", "A stack has a gap if r²SCAN gives it over 0.3 eV at its one k-point. The others are averaged in, and the mean is unsound if they are the majority.", "By our own rule, a cell is partly crystallised if its cations' strongest Bragg peak is over half a perfect crystal's. Glassy ones have 0.15 to 0.4 of it, and some lie between.", "The hybrid's gaps of these glasses can miss those of real films by about 2 eV either way. Silica's is 9.9 eV against a measured 8.9 (Afanas'ev and Stesmans, 2000)."], "this_stack": {"electron_barrier_ev": 2.68, "hole_barrier_ev": 1.88, "r2scan_gap_at_one_k_point_ev": 1.795}, "mean_of_all_stacks": {"electron_barrier_ev": 2.608, "hole_barrier_ev": 1.951, "percent_with_a_gap": 100.0}, "partly_crystallised": false, "strongest_bragg_peak_of_the_cations": 0.177, "mean_atom_of_the_channel_faces": {"bonds_to_insulator_anions": 2.25, "bonds_to_insulator_cations": 0.188, "bonds_along_the_face": 0.0, "share_with_under_four_bonds": 0.0}, "largest_force_left_ev_angstrom": 0.069, "quench_ps": 13.8, "structure_from_learned_potential": {"lattice_angstrom": [[11.81, 0.0, 0.0], [0.0, 11.81, 0.0], [0.0, 0.0, 36.317]], "sites_fractional": [["In", 0.0299, 0.0239, 0.4182], ["In", 0.2492, 0.2678, 0.403], ["In", 0.008, 0.5, 0.4032], ["In", 0.2206, 0.7144, 0.406], ["In", 0.5053, 0.0067, 0.4019], ["In", 0.7503, 0.2241, 0.4111], ["In", 0.4871, 0.4802, 0.4034], ["In", 0.6946, 0.7208, 0.4083], ["P", 0.1224, 0.3779, 0.3601], ["P", 0.3698, 0.1284, 0.3655], ["P", 0.1207, 0.8745, 0.3706], ["P", 0.3721, 0.6206, 0.3654], ["P", 0.6303, 0.3599, 0.369], ["P", 0.886, 0.1179, 0.3691], ["P", 0.6157, 0.8667, 0.3634], ["P", 0.8627, 0.6277, 0.3714], ["In", 0.9951, 0.2457, 0.325], ["In", 0.245, 0.9939, 0.3263], ["In", 0.9946, 0.7514, 0.3278], ["In", 0.2511, 0.5014, 0.3232], ["In", 0.5001, 0.2492, 0.325], ["In", 0.7532, 0.9995, 0.3268], ["In", 0.4918, 0.7437, 0.3235], ["In", 0.7489, 0.4963, 0.3273], ["P", 0.125, 0.125, 0.2845], ["P", 0.375, 0.375, 0.2845], ["P", 0.125, 0.625, 0.2845], ["P", 0.375, 0.875, 0.2845], ["P", 0.625, 0.125, 0.2845], ["P", 0.875, 0.375, 0.2845], ["P", 0.625, 0.625, 0.2845], ["P", 0.875, 0.875, 0.2845], ["In", 0.0, 0.0, 0.2439], ["In", 0.25, 0.25, 0.2439], ["In", 0.0, 0.5, 0.2439], ["In", 0.25, 0.75, 0.2439], ["In", 0.5, 0.0, 0.2439], ["In", 0.75, 0.25, 0.2439], ["In", 0.5, 0.5, 0.2439], ["In", 0.75, 0.75, 0.2439], ["P", 0.125, 0.375, 0.2032], ["P", 0.375, 0.125, 0.2032], ["P", 0.125, 0.875, 0.2032], ["P", 0.375, 0.625, 0.2032], ["P", 0.625, 0.375, 0.2032], ["P", 0.875, 0.125, 0.2032], ["P", 0.625, 0.875, 0.2032], ["P", 0.875, 0.625, 0.2032], ["In", 0.0, 0.25, 0.1626], ["In", 0.25, 0.0, 0.1626], ["In", 0.0, 0.75, 0.1626], ["In", 0.25, 0.5, 0.1626], ["In", 0.5, 0.25, 0.1626], ["In", 0.75, 0.0, 0.1626], ["In", 0.5, 0.75, 0.1626], ["In", 0.75, 0.5, 0.1626], ["P", 0.125, 0.125, 0.1219], ["P", 0.375, 0.375, 0.1219], ["P", 0.125, 0.625, 0.1219], ["P", 0.375, 0.875, 0.1219], ["P", 0.625, 0.125, 0.1219], ["P", 0.875, 0.375, 0.1219], ["P", 0.625, 0.625, 0.1219], ["P", 0.875, 0.875, 0.1219], ["In", 0.0088, 0.9958, 0.0813], ["In", 0.2511, 0.244, 0.0775], ["In", 0.9973, 0.5029, 0.0784], ["In", 0.248, 0.7512, 0.0805], ["In", 0.5046, 0.9987, 0.0792], ["In", 0.7456, 0.2541, 0.0836], ["In", 0.499, 0.5012, 0.0834], ["In", 0.7523, 0.7502, 0.0805], ["P", 0.1232, 0.3748, 0.0339], ["P", 0.3853, 0.1236, 0.0349], ["P", 0.1292, 0.8747, 0.0359], ["P", 0.3832, 0.6283, 0.0412], ["P", 0.6238, 0.3799, 0.0439], ["P", 0.8826, 0.135, 0.0472], ["P", 0.6484, 0.8912, 0.0395], ["P", 0.8651, 0.6222, 0.0366], ["In", 0.9576, 0.2723, 0.9992], ["In", 0.2929, 0.9655, 0.9969], ["In", 0.9681, 0.7724, 0.9991], ["In", 0.284, 0.4842, 0.0015], ["In", 0.5147, 0.2674, 0.9958], ["In", 0.784, 0.0331, 0.9958], ["In", 0.5348, 0.7436, 0.0064], ["In", 0.7195, 0.5032, 0.9945], ["Ti", 0.8377, 0.6505, 0.5548], ["O", 0.876, 0.1641, 0.9598], ["O", 0.1007, 0.9842, 0.8382], ["Ba", 0.9952, 0.9623, 0.5171], ["O", 0.8116, 0.6733, 0.6024], ["Ti", 0.7957, 0.6923, 0.8425], ["O", 0.8729, 0.1575, 0.5571], ["O", 0.9542, 0.7379, 0.5353], ["O", 0.9243, 0.1453, 0.4765], ["O", 0.3486, 0.0807, 0.6666], ["Ba", 0.4676, 0.8043, 0.8318], ["O", 0.898, 0.4082, 0.7373], ["Ba", 0.8439, 0.6384, 0.7421], ["Ti", 0.0061, 0.1854, 0.5812], ["Ti", 0.0046, 0.4142, 0.5329], ["O", 0.8652, 0.8923, 0.9732], ["Ba", 0.2501, 0.5024, 0.6142], ["O", 0.4871, 0.5335, 0.8499], ["Ti", 0.5994, 0.5213, 0.8086], ["O", 0.704, 0.8155, 0.8459], ["Ti", 0.5165, 0.44, 0.6581], ["O", 0.3196, 0.9221, 0.5169], ["O", 0.6258, 0.3736, 0.9554], ["O", 0.5926, 0.1199, 0.6863], ["O", 0.1112, 0.1068, 0.5603], ["O", 0.5267, 0.4541, 0.7084], ["O", 0.9581, 0.595, 0.6786], ["O", 0.7619, 0.2457, 0.9008], ["O", 0.1452, 0.9583, 0.4589], ["O", 0.6608, 0.4447, 0.6437], ["O", 0.8782, 0.9946, 0.8918], ["O", 0.0423, 0.201, 0.8991], ["O", 0.0055, 0.4254, 0.8114], ["O", 0.1342, 0.5847, 0.431], ["Ba", 0.1195, 0.2222, 0.8269], ["Ba", 0.0795, 0.9003, 0.9079], ["O", 0.4091, 0.9936, 0.4497], ["O", 0.5411, 0.837, 0.6371], ["O", 0.7378, 0.0402, 0.5017], ["O", 0.4392, 0.8647, 0.9777], ["O", 0.1354, 0.4206, 0.6696], ["O", 0.5254, 0.3792, 0.8032], ["O", 0.2751, 0.454, 0.818], ["O", 0.0444, 0.3414, 0.5758], ["O", 0.3959, 0.3401, 0.8837], ["O", 0.7043, 0.6523, 0.5311], ["Ba", 0.3472, 0.7756, 0.6819], ["O", 0.0507, 0.711, 0.9537], ["O", 0.5062, 0.4757, 0.509], ["O", 0.6534, 0.1535, 0.9748], ["Ti", 0.0264, 0.4092, 0.7625], ["Ba", 0.3246, 0.4288, 0.7472], ["O", 0.8199, 0.2582, 0.6604], ["Ba", 0.2149, 0.3259, 0.9229], ["O", 0.8864, 0.8344, 0.7049], ["Ti", 0.8962, 0.1288, 0.6612], ["O", 0.537, 0.6487, 0.7877], ["Ti", 0.7473, 0.9663, 0.4566], ["Ba", 0.7068, 0.3239, 0.7251], ["O", 0.4346, 0.7621, 0.9039], ["Ba", 0.66, 0.2027, 0.6125], ["O", 0.401, 0.6347, 0.729], ["Ba", 0.1647, 0.1519, 0.7043], ["Ba", 0.2687, 0.4849, 0.4843], ["O", 0.8072, 0.0301, 0.6399], ["O", 0.0356, 0.9164, 0.7679], ["O", 0.5985, 0.5922, 0.4331], ["Ti", 0.0016, 0.2724, 0.4636], ["Ti", 0.3853, 0.1298, 0.7825], ["Ba", 0.5913, 0.6338, 0.5994], ["Ti", 0.1325, 0.6151, 0.9239], ["Ti", 0.4134, 0.8914, 0.9269], ["O", 0.6757, 0.8291, 0.4555], ["O", 0.0244, 0.1552, 0.6316], ["O", 0.4908, 0.0427, 0.802], ["O", 0.1014, 0.342, 0.4948], ["Ba", 0.5201, 0.7064, 0.4953], ["O", 0.9398, 0.0791, 0.7086], ["Ti", 0.9001, 0.1473, 0.8912], ["Ba", 0.4761, 0.5338, 0.9217], ["O", 0.1692, 0.7071, 0.8876], ["O", 0.5069, 0.4109, 0.587], ["O", 0.7186, 0.2554, 0.4659], ["Ti", 0.4517, 0.1708, 0.6867], ["Ti", 0.7899, 0.2004, 0.5087], ["O", 0.8542, 0.6799, 0.8871], ["O", 0.1113, 0.9168, 0.6903], ["Ba", 0.6823, 0.9108, 0.6857], ["O", 0.8901, 0.9389, 0.444], ["O", 0.8912, 0.3334, 0.5066], ["Ti", 0.097, 0.6772, 0.5513], ["O", 0.4361, 0.5629, 0.6445], ["Ba", 0.8882, 0.4341, 0.8732], ["O", 0.3596, 0.3822, 0.4282], ["Ba", 0.7286, 0.8372, 0.9184], ["Ti", 0.1665, 0.9344, 0.7971], ["Ti", 0.2882, 0.9129, 0.4673], ["O", 0.4008, 0.2031, 0.7351], ["O", 0.2558, 0.5475, 0.9486], ["O", 0.661, 0.062, 0.4258], ["O", 0.1368, 0.8379, 0.5596], ["Ti", 0.9931, 0.9313, 0.7191], ["O", 0.8961, 0.1697, 0.8426], ["Ti", 0.4029, 0.4024, 0.8376], ["Ba", 0.3076, 0.1431, 0.5957], ["O", 0.6572, 0.2657, 0.5353], ["Ba", 0.5117, 0.081, 0.5115], ["O", 0.6685, 0.509, 0.761], ["O", 0.7298, 0.5464, 0.8355], ["O", 0.2708, 0.6751, 0.5481], ["O", 0.4769, 0.8086, 0.56], ["Ba", 0.7274, 0.4701, 0.484], ["O", 0.6336, 0.7079, 0.7131], ["O", 0.0709, 0.6233, 0.5947], ["O", 0.5119, 0.0504, 0.5856], ["O", 0.6245, 0.6363, 0.9712], ["O", 0.0754, 0.4887, 0.9025], ["O", 0.1079, 0.5373, 0.7441], ["O", 0.4456, 0.2941, 0.6541], ["Ba", 0.8746, 0.9598, 0.8198], ["O", 0.9048, 0.7215, 0.8091], ["O", 0.3109, 0.7668, 0.4536], ["O", 0.8806, 0.5008, 0.5516], ["O", 0.3582, 0.2313, 0.8178], ["O", 0.1219, 0.2905, 0.7567], ["Ti", 0.5165, 0.3579, 0.5418], ["O", 0.8404, 0.3815, 0.973], ["O", 0.4057, 0.2537, 0.5367], ["O", 0.5081, 0.9838, 0.9029], ["Ba", 0.887, 0.4563, 0.6302], ["O", 0.2705, 0.9605, 0.9394], ["O", 0.2466, 0.0556, 0.7757], ["Ba", 0.1308, 0.6261, 0.8231], ["Ti", 0.4786, 0.906, 0.5987], ["O", 0.3216, 0.9009, 0.602], ["Ti", 0.0981, 0.5506, 0.6915], ["O", 0.1838, 0.6522, 0.6667], ["O", 0.924, 0.3725, 0.4331], ["Ba", 0.9991, 0.7809, 0.6398], ["Ti", 0.5496, 0.6056, 0.7354], ["O", 0.0921, 0.5419, 0.5238], ["O", 0.2506, 0.8145, 0.8051], ["Ti", 0.7413, 0.2655, 0.95], ["Ba", 0.538, 0.1601, 0.8649], ["O", 0.3771, 0.3579, 0.9752], ["Ti", 0.2893, 0.8275, 0.5568], ["O", 0.1055, 0.1932, 0.4309]]}, "structure_after_r2scan": {"lattice_angstrom": [[11.81, 0.0, 0.0], [0.0, 11.81, 0.0], [0.0, 0.0, 36.317]], "sites_fractional": [["In", 0.0326, 0.0262, 0.4187], ["In", 0.2524, 0.2698, 0.4043], ["In", 0.0078, 0.499, 0.4027], ["In", 0.2198, 0.7131, 0.4062], ["In", 0.5095, 0.0066, 0.4017], ["In", 0.7547, 0.2278, 0.411], ["In", 0.4893, 0.4807, 0.4041], ["In", 0.6962, 0.7212, 0.408], ["P", 0.1254, 0.3775, 0.3604], ["P", 0.3715, 0.1293, 0.3664], ["P", 0.1221, 0.8757, 0.3711], ["P", 0.3736, 0.6212, 0.366], ["P", 0.6316, 0.3607, 0.3689], ["P", 0.889, 0.1192, 0.3693], ["P", 0.6179, 0.8668, 0.363], ["P", 0.864, 0.6289, 0.3711], ["In", 0.9965, 0.2466, 0.3251], ["In", 0.2466, 0.9948, 0.3267], ["In", 0.9967, 0.7531, 0.3279], ["In", 0.2525, 0.5022, 0.3234], ["In", 0.5006, 0.2498, 0.3252], ["In", 0.7556, 0.0013, 0.3272], ["In", 0.4927, 0.7444, 0.3236], ["In", 0.7493, 0.4972, 0.3273], ["P", 0.125, 0.125, 0.2845], ["P", 0.375, 0.375, 0.2845], ["P", 0.125, 0.625, 0.2845], ["P", 0.375, 0.875, 0.2845], ["P", 0.625, 0.125, 0.2845], ["P", 0.875, 0.375, 0.2845], ["P", 0.625, 0.625, 0.2845], ["P", 0.875, 0.875, 0.2845], ["In", 0.0, 0.0, 0.2439], ["In", 0.25, 0.25, 0.2439], ["In", 0.0, 0.5, 0.2439], ["In", 0.25, 0.75, 0.2439], ["In", 0.5, 0.0, 0.2439], ["In", 0.75, 0.25, 0.2439], ["In", 0.5, 0.5, 0.2439], ["In", 0.75, 0.75, 0.2439], ["P", 0.125, 0.375, 0.2032], ["P", 0.375, 0.125, 0.2032], ["P", 0.125, 0.875, 0.2032], ["P", 0.375, 0.625, 0.2032], ["P", 0.625, 0.375, 0.2032], ["P", 0.875, 0.125, 0.2032], ["P", 0.625, 0.875, 0.2032], ["P", 0.875, 0.625, 0.2032], ["In", 0.0, 0.25, 0.1626], ["In", 0.25, 0.0, 0.1626], ["In", 0.0, 0.75, 0.1626], ["In", 0.25, 0.5, 0.1626], ["In", 0.5, 0.25, 0.1626], ["In", 0.75, 0.0, 0.1626], ["In", 0.5, 0.75, 0.1626], ["In", 0.75, 0.5, 0.1626], ["P", 0.125, 0.125, 0.1219], ["P", 0.375, 0.375, 0.1219], ["P", 0.125, 0.625, 0.1219], ["P", 0.375, 0.875, 0.1219], ["P", 0.625, 0.125, 0.1219], ["P", 0.875, 0.375, 0.1219], ["P", 0.625, 0.625, 0.1219], ["P", 0.875, 0.875, 0.1219], ["In", 0.0081, 0.9959, 0.0814], ["In", 0.2495, 0.2452, 0.0777], ["In", 0.9967, 0.5029, 0.0785], ["In", 0.2468, 0.7517, 0.0805], ["In", 0.5029, 0.9997, 0.0792], ["In", 0.745, 0.2543, 0.0834], ["In", 0.4973, 0.5026, 0.0833], ["In", 0.7513, 0.7511, 0.0807], ["P", 0.1202, 0.374, 0.0341], ["P", 0.3824, 0.1249, 0.0353], ["P", 0.1254, 0.8734, 0.036], ["P", 0.3809, 0.6289, 0.041], ["P", 0.6219, 0.3807, 0.0442], ["P", 0.881, 0.1338, 0.0471], ["P", 0.6478, 0.8933, 0.0399], ["P", 0.8624, 0.6211, 0.0371], ["In", 0.9528, 0.2724, 0.9994], ["In", 0.2885, 0.9659, 0.998], ["In", 0.9617, 0.7727, 0.9995], ["In", 0.2797, 0.4846, 0.0016], ["In", 0.5104, 0.2697, 0.9966], ["In", 0.7808, 0.0348, 0.9954], ["In", 0.5334, 0.7445, 0.0076], ["In", 0.7161, 0.5042, 0.9948], ["Ti", 0.837, 0.6525, 0.5547], ["O", 0.8702, 0.1659, 0.9594], ["O", 0.0892, 0.9817, 0.8401], ["Ba", 0.9968, 0.9646, 0.5169], ["O", 0.807, 0.6704, 0.6024], ["Ti", 0.7822, 0.6888, 0.8429], ["O", 0.8765, 0.1552, 0.5563], ["O", 0.953, 0.7424, 0.5356], ["O", 0.9275, 0.1462, 0.4762], ["O", 0.3472, 0.0759, 0.6682], ["Ba", 0.4545, 0.8006, 0.8337], ["O", 0.8872, 0.4167, 0.736], ["Ba", 0.8285, 0.6414, 0.7426], ["Ti", 0.008, 0.1871, 0.581], ["Ti", 0.0053, 0.4166, 0.5329], ["O", 0.8602, 0.8926, 0.9733], ["Ba", 0.2344, 0.5027, 0.6152], ["O", 0.4787, 0.5342, 0.851], ["Ti", 0.5854, 0.5216, 0.8079], ["O", 0.691, 0.812, 0.847], ["Ti", 0.505, 0.4385, 0.6589], ["O", 0.3237, 0.9174, 0.5163], ["O", 0.6237, 0.3782, 0.9556], ["O", 0.587, 0.1315, 0.6856], ["O", 0.1142, 0.1112, 0.5596], ["O", 0.5063, 0.4515, 0.7088], ["O", 0.947, 0.6081, 0.6802], ["O", 0.7523, 0.2462, 0.9012], ["O", 0.149, 0.9593, 0.459], ["O", 0.6548, 0.4404, 0.6505], ["O", 0.8689, 0.9958, 0.8931], ["O", 0.0324, 0.2046, 0.8989], ["O", 0.9944, 0.4243, 0.8109], ["O", 0.1318, 0.5848, 0.4313], ["Ba", 0.1056, 0.2218, 0.8265], ["Ba", 0.0714, 0.9033, 0.9102], ["O", 0.4142, 0.9863, 0.4493], ["O", 0.5438, 0.8311, 0.6352], ["O", 0.7399, 0.0409, 0.5008], ["O", 0.4347, 0.8667, 0.9801], ["O", 0.1086, 0.432, 0.6677], ["O", 0.5063, 0.3842, 0.8019], ["O", 0.2629, 0.4544, 0.821], ["O", 0.0435, 0.3445, 0.5761], ["O", 0.3907, 0.3401, 0.8854], ["O", 0.7054, 0.6562, 0.5305], ["Ba", 0.3551, 0.7645, 0.6788], ["O", 0.0405, 0.7113, 0.9536], ["O", 0.5101, 0.4786, 0.5122], ["O", 0.6482, 0.1569, 0.9759], ["Ti", 0.0149, 0.4106, 0.7618], ["Ba", 0.3124, 0.425, 0.7496], ["O", 0.8212, 0.2583, 0.6573], ["Ba", 0.206, 0.3298, 0.9229], ["O", 0.8661, 0.8409, 0.7076], ["Ti", 0.8951, 0.128, 0.6602], ["O", 0.5211, 0.65, 0.7882], ["Ti", 0.7501, 0.9674, 0.4556], ["Ba", 0.7001, 0.3304, 0.7201], ["O", 0.4329, 0.7628, 0.9065], ["Ba", 0.6568, 0.2045, 0.6125], ["O", 0.3826, 0.6285, 0.7295], ["Ba", 0.1617, 0.139, 0.7078], ["Ba", 0.2683, 0.4941, 0.4849], ["O", 0.8057, 0.0271, 0.6401], ["O", 0.023, 0.9242, 0.769], ["O", 0.6007, 0.5932, 0.4334], ["Ti", 0.0033, 0.275, 0.4637], ["Ti", 0.3754, 0.1289, 0.785], ["Ba", 0.5877, 0.6257, 0.5974], ["Ti", 0.125, 0.617, 0.9241], ["Ti", 0.4096, 0.8924, 0.9294], ["O", 0.6778, 0.8309, 0.4547], ["O", 0.0247, 0.1496, 0.6308], ["O", 0.4793, 0.0421, 0.8056], ["O", 0.1027, 0.3476, 0.4946], ["Ba", 0.5238, 0.7107, 0.4937], ["O", 0.9274, 0.0865, 0.7095], ["Ti", 0.8901, 0.1487, 0.8918], ["Ba", 0.4707, 0.5344, 0.9231], ["O", 0.1632, 0.7112, 0.8887], ["O", 0.5245, 0.4005, 0.5893], ["O", 0.7213, 0.2558, 0.4658], ["Ti", 0.4428, 0.174, 0.6877], ["Ti", 0.7935, 0.1993, 0.5083], ["O", 0.8383, 0.6713, 0.8877], ["O", 0.0897, 0.9221, 0.6908], ["Ba", 0.6698, 0.9168, 0.6852], ["O", 0.8935, 0.9402, 0.4439], ["O", 0.8934, 0.3335, 0.5063], ["Ti", 0.0945, 0.6819, 0.552], ["O", 0.4278, 0.5624, 0.643], ["Ba", 0.8775, 0.4341, 0.8731], ["O", 0.3616, 0.3849, 0.4298], ["Ba", 0.7188, 0.831, 0.9198], ["Ti", 0.154, 0.9337, 0.7988], ["Ti", 0.2907, 0.9093, 0.467], ["O", 0.3903, 0.1967, 0.7367], ["O", 0.2473, 0.5469, 0.9488], ["O", 0.6654, 0.0635, 0.4248], ["O", 0.1387, 0.8409, 0.5594], ["Ti", 0.9744, 0.9376, 0.7206], ["O", 0.884, 0.1693, 0.843], ["Ti", 0.3927, 0.4039, 0.8392], ["Ba", 0.3086, 0.1376, 0.5966], ["O", 0.6602, 0.2653, 0.5346], ["Ba", 0.5137, 0.0829, 0.5104], ["O", 0.6525, 0.5119, 0.7598], ["O", 0.7187, 0.5436, 0.834], ["O", 0.2682, 0.672, 0.5498], ["O", 0.4773, 0.8019, 0.5588], ["Ba", 0.7294, 0.4704, 0.4844], ["O", 0.607, 0.7142, 0.7129], ["O", 0.0619, 0.6293, 0.5951], ["O", 0.5145, 0.0464, 0.5842], ["O", 0.6227, 0.6394, 0.9716], ["O", 0.0674, 0.4936, 0.901], ["O", 0.0986, 0.5383, 0.7451], ["O", 0.4255, 0.2957, 0.6549], ["Ba", 0.8628, 0.9575, 0.8221], ["O", 0.8928, 0.7215, 0.8103], ["O", 0.309, 0.7612, 0.4545], ["O", 0.8782, 0.5023, 0.5502], ["O", 0.3479, 0.2317, 0.8196], ["O", 0.1108, 0.2913, 0.7559], ["Ti", 0.5221, 0.3558, 0.5428], ["O", 0.8366, 0.3818, 0.9739], ["O", 0.4107, 0.2524, 0.5384], ["O", 0.5062, 0.9853, 0.9068], ["Ba", 0.8869, 0.4607, 0.6315], ["O", 0.266, 0.962, 0.9404], ["O", 0.2358, 0.0564, 0.7787], ["Ba", 0.1168, 0.624, 0.8248], ["Ti", 0.4824, 0.9012, 0.5968], ["O", 0.3256, 0.8976, 0.6015], ["Ti", 0.0864, 0.5599, 0.6925], ["O", 0.1751, 0.6566, 0.6671], ["O", 0.923, 0.3713, 0.4325], ["Ba", 0.9868, 0.7868, 0.6407], ["Ti", 0.532, 0.6064, 0.736], ["O", 0.0924, 0.5449, 0.5248], ["O", 0.2359, 0.8123, 0.8065], ["Ti", 0.7354, 0.2672, 0.9506], ["Ba", 0.5278, 0.1606, 0.8681], ["O", 0.3751, 0.361, 0.9751], ["Ti", 0.2913, 0.8238, 0.5566], ["O", 0.1085, 0.1953, 0.4316]]}, "definitions": "The barrier for holes is the channel's valence edge less the insulator's, and that for electrons is the insulator's conduction edge less the channel's. By our own rule, the glass's valence edge passes over one filled level for every 20 anions, which in oxides usually puts it 0.2 to 0.7 eV under the highest, and with nitrogen can put it further. Its conduction edge passes over up to as many empty levels that are spread over fewer than ten atoms.", "run_times": ["r²SCAN and HSE06 on the channel's crystal in our DFT code (8 atoms): 28 s on 16 vCPUs (AMD EPYC).", "melt, quench and vibrations of the glass with PET-MAD, 6 runs (100 atoms): 1,839 to 3,179 s each on 4 vCPUs (AMD EPYC).", "r²SCAN relaxation of the glass in our DFT code, 6 runs (100 atoms): 161 to 1,033 s each on 16 vCPUs (AMD EPYC, Intel Xeon).", "levels of the glass in our DFT code, once with HSE06 and twice with dielectric-dependent PBE0, 6 runs (100 atoms): 462 to 707 s each on 16 vCPUs (AMD EPYC, Intel Xeon).", "melt and quench of the insulator on the channel with PET-MAD, 10 runs (235 atoms): 760 to 1,197 s each on 16 vCPUs (AMD EPYC, Intel Xeon).", "r²SCAN relaxation of the stack in our DFT code, 10 runs (235 atoms): 251 to 952 s each on 16 vCPUs (AMD EPYC, Intel Xeon)."]}